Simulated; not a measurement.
{"formula": "RbPbPSe4", "space_group": "P2_1/m", "property": "relaxed structure and formation energy", "method": {"name": "r²SCAN+rVV10", "program": "dft"}, "notes": ["A learned potential took the relaxation's first steps, and DFT finished it. No distortion of lower symmetry was looked for, except any that an order of spins or orbitals brings, so the crystal may be unstable against one.", "The values with spin–orbit coupling rest on a further run, with no atom moved. All the others leave it out. In our tests on four compounds of Pb, formation energies lay 0.12 eV per atom below measured enthalpies on average without the coupling, and 0.03 below with it.", "The hull is built from a list of measured and predicted phases of these elements, in the same method. Most of those were relaxed by a learned potential and then loosely by DFT, which in a few left the potential's cell as it was.", "Without spin–orbit coupling, which lowers free atoms of Tl, Pb, Bi and Po, the cohesive energy is too high.", "A label such as Se1 counts that element's sites, in the structure's order.", "The formation energy is relative to bcc Rb, fcc Pb, black P (measured enthalpies usually start from red P or else from white P, which lies higher) and trigonal Se.", "Our list of phases has no other structure of this formula, so none was compared.", "With spin–orbit coupling a gap in r²SCAN+rVV10 is usually too narrow, so it needn't be nearer the real one than the gap without."], "caution": "Some of these results are doubtful; see the notes after them.", "structure": {"cell": {"a": 6.828, "b": 6.986, "c": 9.208, "beta": 108.44}, "sites": [["Rb", "2e", 0.2184, 0.25, 0.4283], ["Pb", "2e", 0.2624, 0.25, 0.9543], ["P", "2e", 0.6965, 0.25, 0.8108], ["Se", "2e", 0.8812, 0.25, 0.0561], ["Se", "2e", 0.8923, 0.25, 0.6615], ["Se", "4f", 0.4906, 0.5015, 0.7645]], "relaxed_in": "r²SCAN+rVV10", "before_relaxation": {"source": "a calculated one from the Alexandria database", "space_group": "P2_1/m", "cell": {"a": 7.054, "b": 7.044, "c": 9.526, "beta": 107.96}, "sites": [["Rb", "2e", 0.242, 0.25, 0.4348], ["Pb", "2e", 0.2541, 0.25, 0.952], ["P", "2e", 0.6995, 0.25, 0.819], ["Se", "2e", 0.8832, 0.25, 0.0558], ["Se", "2e", 0.8871, 0.25, 0.6695], ["Se", "4f", 0.4964, 0.5005, 0.7757]]}}, "values": {"formation_energy_eV_per_atom": -0.676, "energy_above_hull_meV_per_atom": 0, "cohesive_energy_eV_per_atom": 3.29, "band_gap_eV": 1.87, "gap_is_direct": false, "least_direct_gap_eV": 1.88, "density_g_per_cm3": 5.1, "volume_Å3_per_atom": 29.76, "magnetic_order": "none", "formation_energy_with_spin_orbit_eV_per_atom": -0.641, "band_gap_with_spin_orbit_eV": 1.74, "least_direct_gap_with_spin_orbit_eV": 1.74, "dimensions_of_bonding": 3, "is_polar": false, "nearest_neighbours_Å": {"P–Se": 2.2, "Pb–Se": 3.03, "Rb–Se": 3.47}, "neighbours": {"Rb": "8 Se at 3.47 to 3.61 Å", "Pb": "8 Se (6 at 3.03 to 3.21 and 2 at 3.62 Å) [1 more Se at 4.03 Å]", "P": "4 Se (1 at 2.20 and 3 at 2.21 Å)", "Se1": "1 P at 2.21 Å, 3 Pb (1 at 3.03 and 2 at 3.62 Å) and 1 Rb at 3.47 Å", "Se2": "1 P at 2.20 Å, 1 Pb at 3.06 Å (P–Se–Pb 87°) and 3 Rb (1 at 3.55 and 2 at 3.61 Å)", "Se3": "1 P at 2.21 Å, 2 Pb at 3.13 and 3.21 Å and 2 Rb at 3.51 and 3.53 Å"}, "shortest_distances_of_other_pairs_Å": {"Pb–P": 3.61, "Rb–P": 3.97}, "lowest_mixture_of_other_formulas": [{"formula": "Rb4PbP2Se8", "space_group": "Ibam", "share_of_atoms": 0.501, "formation_energy_eV_per_atom": -0.887, "structure_is_from": "the Materials Project"}, {"formula": "Pb2P2Se6", "space_group": "P2_1/c", "share_of_atoms": 0.365, "formation_energy_eV_per_atom": -0.414, "structure_is_from": "the Materials Project"}, {"formula": "PbSe", "space_group": "Fm-3m", "share_of_atoms": 0.073, "formation_energy_eV_per_atom": -0.669, "structure_is_from": "the Materials Project"}, {"formula": "Rb3PSe16", "space_group": "Fd-3", "share_of_atoms": 0.061, "formation_energy_eV_per_atom": -0.44, "structure_is_by_analogy": true}], "energy_above_that_mixture_meV_per_atom": -5}, "measured": ["Measured on RbPbPSe4 (phase not stated): band gap 2.07 eV."], "notes_on_the_results": {"notes": ["Through its 8 Se, Pb shares edges with 4 Pb and 4 P, and corners with 2 Pb. Through its 4 Se, P shares edges with 4 Pb. That count leaves out Rb.", "No moments survive from a start with parallel spins.", "The band gap is indirect, from a point near k = (0.21, 0.27, 0.24) to the zone-boundary point k = (0.5, 0, −0.5). The least direct gap lies at the zone-boundary point k = (0.5, 0, −0.5). Here k is in the reciprocal axes of the conventional cell.", "Spin–orbit coupling narrows the gap in r²SCAN+rVV10 little, if at all. In our tests on such compounds of Pb, Bi or Po, that gap was typically 20 to 30% narrower than HSE06's, which may itself be too wide."], "on_the_method": {"known_error": "On compounds with a large volume per atom in our tests, it missed measured formation enthalpies by 0.06 eV per atom and volumes by 1.7% on average. Its competing phases and elements may have used any of our builds. Put on one zero, their energies agreed within 0.13 meV per atom in nine of ten, but about one magnetic run in fifty ended in another state."}}, "run_times": {"relaxation_and_ground_state": ["The learned potential PET-MAD, first guess at the structure, which DFT may not use (14 atoms): 10 s on 4 vCPUs (AMD EPYC).", "r²SCAN+rVV10 single point, 2 runs (14 atoms): 12 s (18 k-points) and 36 s (24 k-points, spin-polarised) on 4 vCPUs (Intel Xeon).", "r²SCAN+rVV10 single point (14 atoms, 96 k-points): 12 s on 16 vCPUs (Intel Xeon).", "r²SCAN+rVV10 relaxation (14 atoms, 24 k-points, 8 steps): 19 s on 16 vCPUs (Intel Xeon).", "r²SCAN+rVV10 single point with band energies, 2 runs (14 atoms, 24 k-points): 12 s (bands at 45 k-points) and 18 s (bands at 76 k-points) on 16 vCPUs (Intel Xeon).", "r²SCAN+rVV10 single point with band energies, 2 runs (14 atoms, 24 k-points, bands at 11 k-points): 19 to 27 s each on 4 vCPUs (Intel Xeon).", "r²SCAN+rVV10+SOC single point with band energies, 2 runs (14 atoms, 18 k-points): 20 s (with a search for the band edges over many further k-points) and 21 s (bands at 13 k-points) on 16 vCPUs (Intel Xeon).", "Together these used 34 vCPU-minutes."]}}